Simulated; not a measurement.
{"formula": "K4Cu8Te11", "space_group": "C2/m", "property": "orbital make-up of the electronic states", "method": {"name": "r²SCAN+rVV10, with Löwdin's projections of the states", "program": "our DFT code", "known_error": "In our tests on 61 crystals, our DFT code and VASP agreed within 0.05 eV on a centre and 1 point on a share nine times in ten, but another choice of orbitals often changes a share by 10 to 60% of itself, and typically moves a centre by 0.1 eV, or by 0.3 for an early metal's d and 0.7 for a metal's p."}, "notes": ["Our DFT code projects the states on free atoms' orbitals, made orthogonal by Löwdin's method, and our own script averages over energy, so counts and shares are approximate.", "A shell's centre is the mean energy of the middle 80% of its filled states, over all its element's atoms, and its marks are the means around their 10% and 90% points. Its count includes its share of the bonds, so a formally empty shell has one too.", "Energies are from the Fermi level, and states are counted down to −12 eV, or −17 for K 3p, Te 5s and Te 5p. A shell may have gaps between its marks, so its centre is a mean and needn't be a level. Weight in a distant band can pull a mark far out, and the centre too.", "Densities of states are of both spins, and are converged to about 5%, except beside narrow peaks and in dips. Those at the Fermi level are averaged over about 0.1 eV, so beside a steep edge they take in its tail.", "The empty d shell of K isn't projected on, though those of Ca, Sr and Ba are. So the other atoms' figures take in part of that weight, and can read up to about a fifth higher than they would beside one of those three.", "The rest of the states lies in shells that aren't named, such as most elements' outer s, or in no orbital, as between the atoms. Most metals' empty p shells aren't projected on, so their neighbours' counts and shares take in part of that weight.", "These states are calculated without spin–orbit coupling, which would split Te 5p.", "The remaining notes are on the crystal's structure and ground state.", "r²SCAN+rVV10 puts Cu's and Ag's filled d levels too high, so such a compound's gap is typically 0.6 to 1.1 eV too narrow, and can close."], "structure": {"cell": {"a": 23.941, "b": 6.758, "c": 18.342, "beta": 124.34}, "sites": [["K", "4i", 0.0636, 0, 0.222], ["K", "4i", 0.1236, 0, 0.6667], ["K", "4i", 0.2498, 0, 0.0914], ["K", "4i", 0.3536, 0, 0.4735], ["Cu", "8j", 0.0069, 0.2991, 0.3356], ["Cu", "8j", 0.0793, 0.3088, 0.9436], ["Cu", "8j", 0.1286, 0.3091, 0.1173], ["Cu", "8j", 0.2044, 0.3113, 0.3881], ["Te", "4i", 0.0676, 0, 0.0193], ["Te", "4i", 0.0671, 0, 0.4376], ["Te", "4i", 0.1982, 0, 0.4675], ["Te", "4i", 0.31, 0, 0.9426], ["Te", "4i", 0.4099, 0, 0.6889], ["Te", "4i", 0.4563, 0, 0.4052], ["Te", "4i", 0.464, 0, 0.8756], ["Te", "8j", 0.0946, 0.2095, 0.82], ["Te", "8j", 0.228, 0.2114, 0.2742]], "relaxed_in": "r²SCAN+rVV10", "starting_structure": "a calculated one from the Materials Project"}, "values": {"filled_shells": {"K 3p": {"electrons_per_atom": 6.0, "centre_eV": -14.76, "lower_mark_eV": -14.9, "upper_mark_eV": -14.6}, "Cu 3d": {"electrons_per_atom": 9.8, "centre_eV": -2.88, "lower_mark_eV": -4.1, "upper_mark_eV": -1.7}, "Te 5s": {"electrons_per_atom": 1.8, "centre_eV": -11.78, "lower_mark_eV": -13.1, "upper_mark_eV": -7.9}, "Te 5p": {"electrons_per_atom": 4.6, "centre_eV": -3.35, "lower_mark_eV": -5.6, "upper_mark_eV": -0.9}}, "states_at_the_fermi_level_per_eV_per_atom": 0.1, "mean_states_per_eV_per_atom_in_ranges_from_the_fermi_level": {"−1.5 to 0 eV": 0.49, "−0.3 to 0 eV": 0.067, "0 to 0.3 eV": 0.19, "0 to 1.5 eV": 0.24}, "shares_at_the_fermi_level_percent": {"Te 5p": 70, "Cu 3d": 19, "Te 5s": 4, "the rest": 6}, "states_at_the_fermi_level_per_eV_per_atom_of_its_element": {"Cu 3d": 0.055, "Te 5s": 0.009, "Te 5p": 0.15}}, "ground_state": {"method": "r²SCAN+rVV10", "program": "our DFT code", "energy_above_hull_meV_per_atom": 2, "magnetic_order": "none"}, "notes_on_the_results": {"notes": ["Within 1.5 eV of the Fermi level the density of states, per eV and atom and averaged over about 0.1 eV, is highest (0.79) at the lower end of that range. Within 1.5 eV of the Fermi level it is lowest (0.069) at −0.20 eV."]}, "run_times": {"this_property": ["Our DFT code, r²SCAN+rVV10 single point with density of states (46 atoms, 6×6×6 k-mesh, 11×11×11 k-mesh for the density of states): 71 min on 16 vCPUs (Intel Xeon)."]}}